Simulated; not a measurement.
{"film": "amorphous In–Ga–Zn oxide (In:Ga:Zn = 2:2:1)", "defect": "one added F", "series": "Added F atoms in amorphous In–Ga–Zn oxide (In:Ga:Zn = 2:2:1), from site to site", "method": "Plane-wave PAW DFT in our DFT code, at the one k-point (¼, ¼, ¼) and at the film's own fixed lattice. r²SCAN found the structures, with the middle of a smooth cutoff at 330 eV in the searches and then at 540 eV. HSE06, DD-PBE0 and HISS are single points at those structures, at 510 eV. DD-PBE0 has 1/ε∞ = 0.278 of exact exchange, by the film's calculated ε∞, and HISS is a double range-separated hybrid. An even number of electrons was relaxed without spin, and then tested for a lower magnetic state in r²SCAN, but not in the hybrids. \"HSE06, relaxed\" is no single point, but has each structure converged again in HSE06. At each charge DFT relaxed starting structures about the site. Where a first round of those gave a form of the wanted sort, with an even number of electrons, a learned potential proposed more. The lowest form of that sort was taken, which needn't be the lowest in the cell. Where hops were searched, it then settled, step by step, into any lower minimum that it reaches with its charge kept, either over less than 0.2 eV or, if that minimum is no hop away, by a way no higher than its lowest hop. The film wasn't annealed about it. Only the ion F⁻ was searched, between the film's atoms or in the place of an O that it pushes out. The first starts lay within about 3.5 Å of the chosen O, and were followed wherever they relaxed to. A formation energy has the Fermi level at the same method's conduction edge, counts F from ½F₂ at rest, and has Kumagai and Oba's correction for a charge's images. The edges are from a 2×2×2 mesh through Γ. Electrons that spread over more than a quarter of the atoms are the band's, and give no value. Atoms' charges and spins, lengths and harmonic wavenumbers are r²SCAN's, the last with all but the defect's own atoms held. A free energy adds the ideal gases, those atoms' modes and an O₂'s spin states, less the chosen O's three modes for each O of the film that those atoms include or replace, and no other change in the film's vibrations or edges. To see whether the glass itself had relaxed, each of r²SCAN's forms was undone and relaxed, which can miss a gain. A form one hop away wasn't, and may include one. It's the end of a hop that was recorded, and others may end lower. In, Ga and Zn count as bonded to O, F or N within 2.65, 2.35 and 2.5 Å, and to Cl within 0.35 more. Two anions are bonded within 2.1 Å, or 2.3 with Cl. A metal's count of O leaves out an added O₂. Its bond to O is broken or made if it passes that length by 0.15 Å on both sides. Coordinates are in Å from the middle of the defect's anions, or from the O that has most of a lone hole, as are a form's distances to the chosen site and to other forms. The film's change leaves out any atom that is added or taken out, with its bonds.", "film's_making": "The film is modelled by 8 cubic, periodic and stoichiometric cells of 168 atoms, with no surface and no hydrogen of their own. A learned potential cooled each from a melt, at 10 K/ps from 1,900 to 700 K, at no pressure. r²SCAN relaxed the cells to zero pressure, though a cube keeps a shear stress of about 1 GPa, and aged them: it put a vacancy (neutral, and +2) or a proton at each O, or a hydride beside each metal atom, relaxed, undid that and relaxed again, and kept any form that was over 0.04 eV lower with no O–O or metal–metal bond. A wider search can still find lower ones. A sputtered or ALD film isn't made so, and its structure may differ.", "known_errors": "At 30 sites of ten such defects in three compositions, r²SCAN's search was repeated with up to twice the starts and other random shakes. Of their 55 forms, 51 kept their energy within 0.05 eV. The other four differed by 0.3 to 0.5 eV (20 to 35% of r²SCAN's mean gap), two each way, so a search can miss a lower form. In cells four times as large, relaxed again in r²SCAN at the lower cutoff and with no new search, 55 formation energies moved by 0.13 eV, and 39 levels by 0.12 (root mean squares; both about 9% of that gap). Those of charged added O, of two holes and of two trapped electrons moved by up to 0.5. At the same structures, 16 r²SCAN levels differed in VASP by 0.04 eV, and 47 formation energies by 0.08 (root mean squares; 3 and 6% of that gap).", "lab_check": "No energy or level of this defect in an amorphous film was compared with a measurement, so those and their trends with composition are unchecked. In crystals, the enthalpies of making ZnF₂ and GaF₃ from their metals' oxides and F₂, with O₂ given off, were compared with measured ones, at 298 K and with r²SCAN's harmonic modes. HSE06's were 2.5% off (0.05 eV for each F; a root mean square), within our bar of 0.2 eV, r²SCAN's and DD-PBE0's 3%, and HISS's 6%. HSE06's gap of amorphous InGaZnO₄ is 21% under measured ones, and DD-PBE0's and HISS's are 8 to 9% over.", "cell": {"atoms": "In28 Ga28 Zn14 O98", "side_Å": 12.9, "film's_density_g/cm³": 5.88}, "site": "cell 2, site 108, an O that was chosen at random, apart from its cell's others", "cell's_gap_eV": {"r²SCAN": 1.3, "HSE06": 2.39, "DD-PBE0": 3.36, "HISS": 3.34, "HSE06, relaxed": 2.47}, "calculated_static_permittivity_in_the_correction": 12.5, "charges": [{"charge": "−1", "starting_structures": "45", "it_is": "a fluoride ion", "its_anions": [{"atom": "F", "its_metals_(and_how_many_O_each_has)": "In at 2.18 Å (5 O), In at 2.32 Å (5 O)", "Bader_charge_e": -0.81}], "from_the_chosen_site_Å": 5.92, "film's_change": {"furthest_move": "Zn by 0.85 Å", "move_over_0.5_Å": "1 Zn and 4 O", "bonds_broken": "1 Ga–O and 1 Zn–O", "bonds_made": "1 In–O, 1 Ga–O and 2 Zn–O"}, "atoms_within_3.5_Å_xyz": "F 0.00 0.00 0.00; In -0.67 -0.43 -2.03; In -0.06 1.42 1.84; Ga 1.86 -1.57 -0.37; O -1.31 2.37 0.26; O 2.76 0.03 -0.19; O 0.04 -0.53 2.72; O 0.68 -2.04 -1.76; Ga -2.74 1.24 -0.03; O -2.59 0.17 -1.55; O 1.59 -2.18 1.38; O 0.87 0.93 -2.77; O -1.49 -2.60 0.71; Ga -0.46 -2.20 2.18; O -2.99 0.14 1.41; Ga 1.93 -0.80 2.74; O 2.03 1.13 2.59", "its_own_atoms'_wavenumbers_cm⁻¹": [332, 223, 185], "formation_energy_eV": {"r²SCAN": -3.41, "HSE06": -3.31, "DD-PBE0": -3.75, "HISS": -3.9, "HSE06, relaxed": -3.33}, "of_which_the_images'_correction_in_r²SCAN_eV": 0.09, "to_add_for_a_free_energy_eV": {"against": "1 bar of F₂", "100 °C": 0.31}}], "notes": ["At charge −1, this is the form into which it settled while its hops were searched, 0.04 eV under the first search's lowest in r²SCAN."], "note_on_the_runs": "A run of rough relaxations has up to four, with the time of all and the steps of the longest.", "run_times": ["rough r²SCAN relaxations of a search, in our DFT code, 15 runs (168 to 169 atoms): 147 to 1,777 s each on 4 vCPUs (AMD EPYC, Intel Xeon).", "relaxations with a learned potential, and not DFT (169 atoms): 8 s on one shared H100.", "r²SCAN relaxation and single point, in our DFT code, 5 runs (168 to 169 atoms): 152 to 419 s each on 8 vCPUs (AMD EPYC, AMD EPYC 9755, Intel Xeon).", "single points in HSE06, DD-PBE0, HISS, with the search for lower states, in our DFT code, 2 runs (169 atoms): 41 s each on one H100.", "HSE06 relaxation and single point, in our DFT code, 2 runs (169 atoms): 23 to 24 s each on one H100.", "r²SCAN force constants by finite differences, in our DFT code, 3 runs (168 to 169 atoms): 214 to 298 s each on 8 vCPUs (AMD EPYC, AMD EPYC 9755).", "the molecule F₂ in each method, with its modes, in our DFT code (2 atoms): 147 s on 8 vCPUs (AMD EPYC).", "rough r²SCAN relaxations of a search, in our DFT code (168 atoms): 40 s on 8 vCPUs (AMD EPYC).", "single points in HSE06, DD-PBE0, HISS, with the search for lower states, in our DFT code (168 atoms): 48 s on one H200.", "HSE06 relaxation and single point, in our DFT code (168 atoms): 29 s on one H200.", "single points in r²SCAN, HSE06, DD-PBE0, HISS, with the search for lower states, in our DFT code (168 atoms): 144 s on one H200.", "single points in HSE06, with the search for lower states, in our DFT code (168 atoms): 38 s on one H200."]}